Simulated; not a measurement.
{"formula": "HfTiO4", "space_group": "I-4m2", "property": "phonon spectrum", "method": {"name": "harmonic phonons by finite displacements in r²SCAN", "program": "Our DFT code for the forces and phonopy 4.13 for the interpolation, with our own scripts for the force constants and sums", "known_error": "In our tests of r²SCAN, 11 of 136 crystals with a measured structure had an imaginary mode, and in 7 crystals whose lowest mode was at 20i to 73i cm⁻¹, VASP's lay within 9 cm⁻¹ of it."}, "notes": ["The force constants are from frozen waves at 10 distinct wavevectors, on a superlattice that is at least 10 Å across.", "The LO–TO splitting is from Born charges and ε∞ found by perturbation theory in our DFT code with r²SCAN.", "The optical frequencies at Γ are without the shift of the longitudinal modes.", "The zone's boundary is listed only where a wave doubles the cell.", "The dispersion's lines are in the reciprocal axes of the conventional cell, and run from Γ up to the wave that doubles the primitive cell. A point with * is interpolated, which is least sure for the lowest branches, and can make a real mode imaginary. At ζ = 0 the longitudinal modes have their shift for that direction.", "A negative frequency is an imaginary one.", "Wavevectors q are in the reciprocal axes of the conventional cell.", "The values leave out spin–orbit coupling.", "The remaining notes are on the crystal's structure and ground state.", "The gap in r²SCAN is typically 20 to 30% too narrow, by our tests."], "caution": "Some of these results are doubtful; see the notes after them.", "values": {"has_imaginary_modes": true, "most_imaginary_frequency_cm-1": -131, "most_imaginary_at": "Γ", "highest_frequency_cm-1": 858, "optical_frequencies_at_gamma_cm-1": [-131, -131, 160, 160, 230, 230, 283, 408, 412, 412, 500, 510, 586, 684, 684], "highest_longitudinal_frequency_at_gamma_cm-1": 813, "frequencies_at_zone_boundary_cm-1": {"q = (0, 0, 1)": [-126, -126, 55, 55, 154, 159, 159, 234, 234, 259, 406, 406, 452, 518, 632, 676, 684, 684], "q = (1/2, 0, 1/2)": [-121, 77, 103, 161, 207, 233, 249, 294, 309, 369, 373, 405, 467, 485, 522, 682, 721, 828], "q = (1/2, 1/2, 0)": [84, 121, 136, 185, 227, 310, 314, 341, 379, 382, 416, 434, 436, 457, 524, 717, 760, 858]}, "dispersion_cm-1": {"(ζ, 0, 0)": {"ζ = 0": [-131, 0, 0, 0, 138, 160, 161, 230, 283, 350, 408, 412, 500, 510, 586, 626, 684, 813], "ζ = 1/4*": [-108, 59, 70, 130, 171, 205, 220, 255, 274, 383, 399, 403, 461, 496, 528, 687, 708, 830], "ζ = 1/2": [-121, 77, 106, 160, 201, 233, 255, 294, 308, 369, 372, 415, 458, 486, 522, 682, 721, 828], "ζ = 3/4*": [-86, 78, 93, 144, 178, 203, 230, 257, 262, 302, 400, 425, 452, 516, 526, 685, 694, 797], "ζ = 1": [-126, -126, 55, 55, 154, 159, 159, 234, 234, 259, 406, 406, 452, 518, 632, 676, 684, 684]}, "(ζ, ζ, 0)": {"ζ = 0": [-131, 0, 0, 0, 138, 160, 161, 230, 283, 350, 408, 412, 500, 510, 586, 626, 684, 813], "ζ = 1/8*": [21, 45, 68, 98, 154, 178, 199, 232, 301, 359, 406, 411, 475, 507, 532, 689, 691, 818], "ζ = 1/4": [84, 105, 135, 167, 198, 220, 249, 273, 348, 375, 405, 410, 423, 506, 509, 701, 739, 834], "ζ = 3/8*": [92, 118, 141, 192, 211, 267, 296, 342, 372, 388, 410, 412, 418, 486, 516, 712, 756, 851], "ζ = 1/2": [84, 121, 136, 185, 227, 310, 314, 341, 379, 382, 416, 434, 436, 457, 524, 717, 760, 858]}, "(0, 0, ζ)": {"ζ = 0": [-131, -131, 0, 0, 0, 160, 160, 230, 230, 306, 412, 412, 500, 506, 586, 684, 684, 710], "ζ = 1/4*": [-130, -130, 20, 20, 49, 160, 160, 231, 231, 302, 411, 411, 485, 516, 591, 684, 684, 707], "ζ = 1/2": [-128, -128, 38, 38, 96, 159, 159, 232, 232, 289, 409, 409, 468, 520, 605, 684, 684, 697], "ζ = 3/4*": [-126, -126, 50, 50, 136, 159, 159, 234, 234, 270, 407, 407, 456, 519, 623, 684, 684, 684], "ζ = 1": [-126, -126, 55, 55, 154, 159, 159, 234, 234, 259, 406, 406, 452, 518, 632, 676, 684, 684]}}, "density_of_states": {"bin_width_cm-1": 50, "percent_of_modes": [1, 7, 8, 9, 9, 8, 7, 6, 11, 8, 6, 0, 0, 5, 4, 2, 4, 1], "percent_imaginary": 2.0}, "mean_frequency_cm-1": null, "zero_point_energy_meV_per_atom": null, "vibrational_entropy_J_per_K_mol_atoms": null, "isochoric_heat_capacity_J_per_K_mol_atoms": null}, "structure": {"cell": {"a": 3.889, "c": 10.081}, "sites": [["Hf", "2a", 0, 0, 0], ["Ti", "2c", 0, 0.5, 0.25], ["O", "4e", 0, 0, 0.2131], ["O", "4f", 0, 0.5, 0.0546]], "relaxed_in": "r²SCAN", "starting_structure": "a calculated one from the Open Quantum Materials Database"}, "ground_state": {"method": "r²SCAN", "program": "our DFT code", "energy_above_hull_meV_per_atom": 46, "magnetic_order": "none"}, "notes_on_the_results": {"notes": ["There are imaginary modes at 5 of the 10 wavevectors that were calculated. The lowest calculated mode is 131i cm⁻¹ at Γ. It has 80% of its kinetic energy on Ti and 12% on O, and moves the atoms mostly perpendicular to c. Ti moves furthest. So the crystal would distort at 0 K, unless zero-point motion prevents it. Heat can make such a structure stable, which harmonic phonons can't show.", "The sums over the modes don't count as values, since they need every mode to be real. With every imaginary mode, which is 2.0% of all, taken as a real one of the same size, the sums over the zone give a mean frequency of 366 cm⁻¹, a zero-point energy of 68.1 meV per atom, and at 298 K an entropy of 19.7 and a heat capacity of 18.8 J/(K·mol of atoms).", "The remaining notes are on the crystal's structure and ground state.", "Another structure of this formula, one from the Materials Project in space group P1, lies 17 meV per atom below the crystal."]}, "run_times": {"this_property": ["Our DFT code, r²SCAN single point, 29 runs: from 11 s (6 atoms, 256 k-points) to 41 s (12 atoms, 128 k-points) on 4 vCPUs (AMD EPYC), summing to 14 min.", "Our DFT code, r²SCAN single point, 31 runs (24 atoms, 64 k-points): 15 to 76 s each on 16 vCPUs, summing to 13 min.", "Our DFT code, r²SCAN DFPT permittivity and Born charges with their ground state (6 atoms, 200 k-points, further k-points of its own for the field's response): 15 s on 4 vCPUs (AMD EPYC).", "phonopy, phonon spectrum and thermal properties from given force constants (6 atoms): 3 s on 4 vCPUs (AMD EPYC).", "phonopy, phonon density of states from given force constants (6 atoms): 2 s on 4 vCPUs (AMD EPYC).", "phonopy, phonon dispersion from given force constants (6 atoms): 2 s on 4 vCPUs (AMD EPYC).", "Together these used 4.3 vCPU-hours."]}}